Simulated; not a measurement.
{"formula": "Ba2Bi2Se5", "space_group": "P-3m1", "property": "spin–orbit splittings at the band edges", "method": {"name": "r²SCAN with spin–orbit coupling", "program": "dft", "known_error": "In our tests on 11 semiconductors with no atom heavier than tellurium, r²SCAN's split-off energies were typically 5% under the measured ones (in Carrier and Wei, arXiv:cond-mat/0403409), while its gaps are usually too narrow, and its spin splittings have had only one test against measurement (Sakano et al., arXiv:1205.3005)."}, "notes": ["The bands, and so the gap, were made self-consistent with spin–orbit coupling, with no atom moved.", "The crystal has an inversion, which with time reversal keeps every level twofold, so no band's spins are split.", "The remaining notes are on the crystal's structure and ground state.", "The ground state's two gaps alone don't show whether spin–orbit coupling has inverted the bands.", "Without spin–orbit coupling, the gap in r²SCAN+rVV10 of a compound of Pb, Bi or Po can be far wider than the real one, as it is in PbTe and Bi₂Te₃.", "With spin–orbit coupling a gap in r²SCAN+rVV10 is usually too narrow, unless the bands are inverted, so it needn't be nearer the real one than the gap without."], "caution": "Some of these results are doubtful; see the notes after them.", "structure": {"cell": {"a": 4.377, "c": 17.277}, "sites": [["Ba", "2d", "1/3", "2/3", 0.1169], ["Bi", "2c", 0, 0, 0.3412], ["Se", "1a", 0, 0, 0], ["Se", "2d", "1/3", "2/3", 0.4234], ["Se", "2d", "1/3", "2/3", 0.7673]], "relaxed_in": "r²SCAN+rVV10", "starting_structure": "a calculated one from the Open Quantum Materials Database"}, "values": {"r²SCAN_gap_without_the_coupling_eV": 0.79, "r²SCAN_gap_with_the_coupling_eV": 0.26, "valence_top_at": "Γ", "conduction_bottom_at": "Γ", "valence_spin_splitting_meV": 0, "valence_spin_splitting_coefficient_α_eV_Å": 0, "conduction_spin_splitting_meV": 0, "conduction_spin_splitting_coefficient_α_eV_Å": 0}, "ground_state": {"method": "r²SCAN+rVV10", "program": "dft", "energy_above_hull_meV_per_atom": 97, "magnetic_order": "none"}, "notes_on_the_results": {"notes": ["In so narrow a gap the coupling may have inverted the bands, which this calculation doesn't check.", "Without the coupling, neither edge is a threefold level that lies clear of the other bands, so no split-off energy is given."]}, "run_times": {"this_property": ["r²SCAN single point, 2 runs (9 atoms): 6 s (36 k-points) and 13 s (225 k-points) on 4 vCPUs (AMD EPYC).", "r²SCAN single point with band energies, 2 runs (9 atoms, 98 k-points): 8 s (bands at 5 k-points) and 25 s (bands at 69 k-points) on 4 vCPUs.", "r²SCAN+SOC single point with band energies (9 atoms, 72 k-points, with a search for the band edges over many further k-points): 12 s on 16 vCPUs (AMD EPYC).", "Together these used 6.7 vCPU-minutes."]}}